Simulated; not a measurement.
{"formula": "Ba2MnScTe5", "space_group": "Cmc2_1", "property": "magnetic ground state among collinear orders", "method": {"name": "r²SCAN+rVV10", "program": "dft", "known_error": "On metals of V to Ni other than oxides and halides in our tests, it told rightly whether a magnet has a net moment or is an antiferromagnet in 82 of 96, made strong magnets' net moments 14% too large on average, and gave moments to 13 of 22 that have no magnetic order. Its competing phases and elements may have used any of our builds. Put on one zero, their energies agreed within 0.13 meV per atom in nine of ten, but about one magnetic run in fifty ended in another state."}, "notes": ["The moments are spins alone, and a site's is that within a sphere whose radius is about 0.4 of its atom's shortest bond.", "A label such as Te1 counts that element's sites, in the structure's order.", "The values with spin–orbit coupling rest on a further run, with no atom moved and the spins started along c. All the others leave it out.", "The polarisation is averaged over about 0.1 eV.", "r²SCAN+rVV10 can give a metal moments that are too large, or that the real one lacks, and can choose the wrong order."], "caution": "Some of these results are doubtful; see the notes after them.", "structure": {"cell": {"a": 4.462, "b": 19.718, "c": 13.869}, "sites": [["Ba", "4a", 0, 0.1247, 0], ["Ba", "4a", 0, 0.1256, 0.3668], ["Mn", "4a", 0, 0.4377, 0.1038], ["Sc", "4a", 0, 0.2, 0.6982], ["Te", "4a", 0, 0.0439, 0.7067], ["Te", "4a", 0, 0.3065, 0.0505], ["Te", "4a", 0, 0.3016, 0.3355], ["Te", "4a", 0, 0.3442, 0.6837], ["Te", "4a", 0, 0.4993, 0.9369]], "relaxed_in": "r²SCAN+rVV10", "starting_structure": "a calculated one from the Alexandria database"}, "values": {"magnetic_order": "ferromagnetic", "kind_of_order_is_decided_in_this_method": true, "net_moment_μB_per_formula_unit": 4.0, "magnetisation_T": 0.15, "site_moments_μB": {"Mn": 4.06, "Te1": -0.12, "Te3": -0.04, "Te4": -0.03, "Te5": -0.07}, "spin_polarisation_at_fermi_level_percent": 100, "whole_band_gap_of_the_insulating_spin_eV": 1.38, "with_spin_orbit": {"sizes_of_spin_moments_μB": {"Mn": 4.07}, "net_spin_moment_μB_per_formula_unit": 4.09}, "without_it_on_the_same_k_points": {"sizes_of_spin_moments_μB": {"Mn": 4.06}, "net_spin_moment_μB_per_formula_unit": 4.0}, "list_of_orders": [{"order": "parallel spins", "energy_meV_per_magnetic_atom": 0}, {"order": "spins opposed in none of the Mn–Mn pairs at 4.46 Å, none at 7.36 Å and all at 10.11 Å", "energy_meV_per_magnetic_atom": 9.3}, {"order": "spins opposed in none of the Mn–Mn pairs at 4.46 Å, 1/4 at 7.36 Å and all at 10.11 Å", "energy_meV_per_magnetic_atom": 22}, {"order": "spins opposed in none of the Mn–Mn pairs at 4.46 Å, half at 7.36 Å and none at 10.11 Å", "energy_meV_per_magnetic_atom": 33}, {"order": "spins opposed in all of the Mn–Mn pairs at 4.46 Å, all at 7.36 Å and half at 10.11 Å", "energy_meV_per_magnetic_atom": 80}]}, "ground_state": {"method": "r²SCAN+rVV10", "program": "dft", "energy_above_hull_meV_per_atom": 48}, "notes_on_the_results": {"notes": ["By their coarse meshes of k-points, the list's energies can be several meV off.", "This is the lowest state found from ten collinear starts. The list's distances and energies, per Mn, are from rougher runs with fewer k-points, on the structure relaxed from parallel spins. With the full k-points, and relaxed only where that promised a gain, the best other state lies 9.2 meV per Mn higher. The list leaves out further states, from +33 up.", "It is a half-metal, with its gap in the minority spin."]}}